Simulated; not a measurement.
{"property": "core-level binding energies and their shifts (XPS)", "surface": "bare TiN(100)", "species": "Br2 (bromine), after a reaction on the surface. It is split into 2 × Br (bonded to the surface's Ti). Within the adsorbate 1 Br–Br bond opened.", "structure_from": "r²SCAN+rVV10 in our DFT code relaxed it, after a search with a learned potential. That search was for the whole adsorbate and met this product on the way, so other products may lie lower, and the barrier to it wasn't calculated. In that functional it lies at -5.03 eV from the clean slab and the free adsorbate.", "series": ["Core levels of the products of the adsorption of the halogens on bare TiN(100), changing the halogen", "Core levels of the products of the adsorption of Br2 on the metals, nitrides and oxides that meet in selective deposition, changing the surface"], "slab": "The slab was cut from the bulk crystal, with 4 atomic layers. The lowest 2 are held at the bulk's places. Here its cell has 52 Ti, 52 N and 2 Br in all, on 1.16 nm², which makes 0.86 of the added species per nm².", "definition": "A binding energy is the energy that takes one electron out of that atom's core shell, with the other electrons relaxed and the nuclei held, as in the main line of an X-ray photoelectron spectrum (XPS). It counts from the Fermi level. For a shift from a gas, the clean face's work function is added. A shift is this line less the other, so that a positive one is a higher binding energy. Its initial-state part is the change in the depth of the shell's Kohn–Sham level without a hole, and its final-state part is the rest, which is negative where the hole is better screened. Satellites, multiplets and vibrations are left out.", "method": "Plane-wave PAW DFT in VASP 6.6.1, in r²SCAN, RPBE and PBEsol, all on that one structure, with a cutoff of 450 eV, real-space projectors, Gaussian smearing of 0.15 eV, a Γ-centred 3×3 mesh, and the Coulomb kernel cut off across the vacuum. The PAW files are Ti_sv, N_GW and Br_GW. Each energy is the difference of two self-consistent total energies, with and without the hole (ΔSCF). The hole is spherical and has no spin, and the rest of the core is frozen. The runs have no spin. The electron goes to the Fermi level. Our own classical correction, for a charge and its mirror image with the calculated dipole, takes out the repulsion of the hole's periodic images. Charges are Bader's, from critic2, and count the hole's own. They're only a rough guide to a shift, since a hole makes its atom's basin swell, and the border between two atoms of one element moves easily. So a species' gain of Bader electrons overstates what the hole draws from the slab, most of all where its atom is bonded to the surface. A bond here is a distance within about 0.4 Å of the sum of two covalent radii.", "scale": "The calculation gives only differences, so each functional is made to match one measured line of each element, which no shift depends on: Br 3d5/2 at 77.36 eV in HBr gas (as given by Beach, 1985); Ti 2p3/2 at 453.8 eV from the Fermi level in titanium (as given by the X-Ray Data Booklet); N 1s at 405.52 eV in NH3 gas (as given by Jana and Herbert, 2023).", "known_errors": "Our lab check was on faces of metals, clean and with atoms or small molecules. r²SCAN missed 19 measured shifts of the substrate's own top atoms by 0.07 eV on average, or 20% of their mean size (RPBE by 0.06 eV and PBEsol by 0.06 eV), and by 0.1 at most, and had the right sign in 15 of the 15 of 0.2 eV or more. It missed 34 binding energies by 0.20 eV on average, or 0.05% (RPBE by 0.26 eV and PBEsol by 0.27 eV), and by 0.7 at most. In a change of those from one species or surface to another it missed by 0.29 eV, or 23% of the changes' mean size. That met our own marks. It had no case like this one, with such a species on this sort of substrate, so these values' errors may be larger. The scale of Ti is set in a metallic crystal, and carries over to other materials less well. On such scales r²SCAN's binding energies of gases were off from measurements by -0.1 to +0.1 eV for Sn, -1.2 to -0.3 eV for Ti, -1.1 to -0.3 eV for Cr, +0.3 to +0.4 eV for Fe and +0.2 to +0.9 eV for Co (at most 0.3%), and no other element was tested. A distance between such a line and another element's has that error too, and shifts between like compounds should be surer. On the molecules by which we chose the PAW files, r²SCAN's shifts differed on average from those of all-electron PySCF, whose whole core relaxes, by 0.08 eV for Br (3%; 4 molecules; 0.01 eV in the final-state part alone), 0.09 eV for Ti (3%; 3 molecules; 0.10 eV in the final-state part alone) and 0.04 eV for N (1%; 8 molecules; 0.02 eV in the final-state part alone). In tests on Al, Cu or Ru, a line moved by 0.02 eV on average and 0.07 at most with the holes twice as far apart, at the same coverage (6 holes, in PBEsol); by 0.01 eV on average and 0.02 at most with a finer k-mesh (6 holes, in PBEsol); by 0.04 eV on average and 0.14 at most with a cutoff of 600 eV and exact projectors (6 holes, in r²SCAN). At the top of a tall species the holes' distance moved one by 0.11 eV. No thicker slab of a metal was tested. No shift of a surface species from a free molecule was checked against measurements, and such a one also has the error of the face's vacuum level. The lines are for this coverage, and include the field of the species in the other cells. In three PBEsol tests outside metals, a quarter of the coverage moved a line by 0.14 to 0.37 eV, or 14 to 27% of the species' change to the vacuum level. A line also depends on its structure: bonds 0.02 Å shorter moved one molecule's Hf 4f by 0.22 eV.", "substrate": {"about": "Its own lines are of a hole in a supercell of 128 atoms of the bulk crystal, at the slab's calculated lattice. The scales' crystals have lattices of their own, so even a pure metal's line can differ a little from the one that sets its scale.", "binding_energy_eV": {"Ti 2p3/2": {"r²SCAN": 454.73, "RPBE": 454.75, "PBEsol": 454.76}, "N 1s": {"r²SCAN": 397.22, "RPBE": 397.22, "PBEsol": 397.43}}, "clean_face's_work_function_eV": {"r²SCAN": 2.71, "RPBE": 2.63, "PBEsol": 2.91}, "work_function_with_the_species_in_r²SCAN_eV": 4.56}, "lines": [{"line": "Br 3d5/2", "atom": "Br1", "which_is": "Br, bonded to Ti of the surface", "atoms_like_it_with_itself": 2, "bond_lengths_ang": {"surface Ti": [2.5]}, "height_over_the_clean_face's_outermost_heavy_atom_ang": 2.6, "binding_energy_eV": {"r²SCAN": 68.37, "RPBE": 68.41, "PBEsol": 68.33}, "shifts": [{"from": "free Br2's Br bonded to Br", "eV": {"r²SCAN": -6.4, "RPBE": -6.36, "PBEsol": -6.23}, "initial-state_part_in_r²SCAN_eV": -3.84, "final-state_part_in_r²SCAN_eV": -2.56}], "in_r²SCAN": {"bader_charge_without_and_with_the_hole_e": [-0.66, 0.01], "species'_gain_of_bader_electrons_with_the_hole": 0.38, "correction_for_the_hole's_images_already_included_eV": -0.07}}, {"line": "Ti 2p3/2", "atom": "Ti2", "which_is": "surface Ti bonded to 5 N, and to Br of the species", "atoms_like_it_with_itself": 2, "bond_lengths_ang": {"N": [2.13, 2.13, 2.13, 2.13, 2.18], "species Br": [2.5]}, "height_over_the_clean_face's_outermost_heavy_atom_ang": 0.1, "binding_energy_eV": {"r²SCAN": 455.22, "RPBE": 455.16, "PBEsol": 455.15}, "shifts": [{"from": "the substrate's own line", "eV": {"r²SCAN": 0.49, "RPBE": 0.4, "PBEsol": 0.4}, "initial-state_part_in_r²SCAN_eV": 0.59, "final-state_part_in_r²SCAN_eV": -0.1}], "in_r²SCAN": {"bader_charge_without_and_with_the_hole_e": [1.91, 1.53], "correction_for_the_hole's_images_already_included_eV": 0.0}}], "agreement_of_the_functionals": {"shifts_whose_sign_they_agree_on": 2, "shifts_whose_sign_they_disagree_on": 0, "their_mean_span": "0.13 eV, or 4% of the shifts' mean size"}, "clean_face's_top_atoms'_binding_energies_in_r²SCAN_eV": ["Ti bonded to 5 N, 0.2 Å deep: 454.80", "Ti bonded to 6 N, 2.2 Å deep: 454.55"], "structure": {"about": "In Å, with z along the outward normal. The atoms with lines are numbered, and the rest of the species and the slab's nearest atoms follow.", "cell_ang": [[10.77, 0.0, 0.0], [0.0, 10.77, 0.0], [0.0, 0.0, 19.0]], "atoms": ["Br1 0.00 0.00 0.00", "Ti2 -0.01 0.02 -2.50", "Br -4.99 3.36 0.00", "N -2.10 -0.40 -2.62", "N 0.41 -2.06 -2.62", "N 2.07 0.44 -2.62", "N -0.43 2.11 -2.61", "N -0.01 0.02 -4.68", "Ti -4.98 3.33 -2.50", "Ti 1.64 2.50 -2.71", "Ti -1.66 -2.46 -2.71", "Ti -2.49 1.68 -2.70", "Ti 2.47 -1.63 -2.71", "Ti 2.04 0.43 -4.72", "Ti -2.06 -0.39 -4.72", "Ti 0.40 -2.03 -4.72", "Ti -0.43 2.07 -4.73", "N -5.40 5.42 -2.62", "N -2.89 3.76 -2.62", "N 3.71 2.92 -2.62", "N -4.56 1.25 -2.61"]}, "run_times": ["the ground state of a slab in VASP, in PBEsol and then RPBE and then r²SCAN (106 atoms): 3,118 s on 16 vCPUs (Intel Xeon).", "a core hole of a slab in VASP, in PBEsol and then RPBE and then r²SCAN, 2 runs (106 atoms): 2,017 to 3,933 s each on 16 vCPUs (AMD EPYC, Intel Xeon)."]}